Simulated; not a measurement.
{"formula": "Rb3YTh2Te6", "space_group": "C2/m", "property": "electric field gradients and quadrupole couplings", "method": {"name": "r²SCAN+rVV10", "program": "dft", "known_error": "In our tests on 74 crystals, 83 quadrupole couplings of various elements lay typically 10% from the measured ones, and within 25% four times in five, though small ones can be far off."}, "notes": ["The gradients are for atoms at rest. Vzz is the tensor's principal value of largest size. A coupling is the size of eQVzz/h, for the isotope's tabulated quadrupole moment Q (Stone, IAEA, INDC(NDS)-0833, 2021). A site's number counts its element's sites in the structure's order.", "Spin–orbit coupling is left out, which can move the gradients at and beside Th and Te. In our tests it moved some heavy elements' by next to nothing, and Bi's in Bi₂Se₃ by over half.", "We haven't compared a gradient at Th with measurement, so the known error doesn't cover it."], "caution": "Some of these results are doubtful; see the notes after them.", "structure": {"cell": {"a": 7.758, "b": 13.438, "c": 8.97, "beta": 106.76}, "sites": [["Rb", "2a", 0, 0, 0], ["Rb", "4g", 0, 0.3314, 0], ["Y", "2d", 0, 0.5, 0.5], ["Th", "4h", 0, 0.1662, 0.5], ["Te", "4i", 0.2426, 0, 0.7111], ["Te", "8j", 0.2342, 0.3358, 0.71]], "relaxed_in": "r²SCAN+rVV10", "starting_structure": "a calculated one from the Alexandria database"}, "values": {"sites": {"Rb1": {"Vzz_1e21_V_per_m2": -3.43, "asymmetry": 0.01, "Vzz_axis": "at 44° to its shortest bond (to Te)", "isotope": "87Rb", "quadrupole_coupling_size_MHz": 11.1, "highest_NQR_line_MHz": 5.53}, "Rb2": {"Vzz_1e21_V_per_m2": -3.42, "asymmetry": 0.01, "Vzz_axis": "at 44° to its shortest bond (to Te)", "isotope": "87Rb", "quadrupole_coupling_size_MHz": 11.0, "highest_NQR_line_MHz": 5.51}, "Y": {"Vzz_1e21_V_per_m2": -0.76, "asymmetry": 0.03}, "Th": {"Vzz_1e21_V_per_m2": -0.58, "asymmetry": 0.32, "isotope": "229Th", "quadrupole_coupling_size_MHz": 43.3, "highest_NQR_line_MHz": 12.7}, "Te1": {"Vzz_1e21_V_per_m2": 2.76, "asymmetry": 0.29}, "Te2": {"Vzz_1e21_V_per_m2": 2.7, "asymmetry": 0.26}}}, "ground_state": {"method": "r²SCAN+rVV10", "program": "dft", "energy_above_hull_meV_per_atom": 33, "magnetic_order": "none"}, "notes_on_the_results": {"notes": ["At Y, Th, Te1 and Te2, a coarser mesh of k-points may change the gradient by up to a quarter, or by 0.04 × 10²¹ V/m² where it is small."]}, "run_times": {"this_property": ["r²SCAN+rVV10 single point with electric field gradients, 2 runs (12 atoms): 21 s (192 k-points) and 37 s (448 k-points) on 16 vCPUs (Intel Xeon)."]}}